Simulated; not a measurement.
{"property": "capture of carriers at a defect's level", "host": "In₀.₅Ga₀.₅As, with In and Ga in alternate (001) planes (the real alloy is mostly random)", "formula": "InGaAs2", "space_group": "P-4m2", "defect": "Re on a site of Ga", "symbol": "Re_Ga", "level": "(+1/0)", "series": ["Capture at the levels of Re_Ga in In₀.₅Ga₀.₅As, with In and Ga in alternate (001) planes (the real alloy is mostly random)", "Capture at the (+1/0) level of Re_Ga in In₀.₅Ga₀.₅As, with In and Ga in alternate (001) planes (the real alloy is mostly random), alone and with a neighbouring defect", "Capture at the (+1/0) level of defects on a site of Ga in In₀.₅Ga₀.₅As, with In and Ga in alternate (001) planes (the real alloy is mostly random)", "Capture at the (+1/0) level of Re on a cation's site, in several hosts"], "method": "Every value is calculated by DFT, and not measured, in our plane-wave PAW DFT code. Each is under its method's name: the screened hybrid HSE06; DD-r²SCAN, which is r²SCAN with a share of 1/ε∞ = 0.086 of unscreened exact exchange; the middle-range hybrid HISS; or plain r²SCAN, whose gap is too narrow. The cell has 216 sites, on r²SCAN's lattice, with one mean-value k-point and smooth cutoffs centred on 330 eV (HSE06 and HISS) and 420 eV (DD-r²SCAN and r²SCAN). The defect's runs and the band edges take large frozen cores for As. Each charge's start came from a search of many sites, shapes and spins in r²SCAN and HSE06. HSE06 relaxed those starts. To find two states that a downhill path joins, one charge's structure is then given the other charge and relaxed. Each method relaxed both states at those spins, and followed each along the line through the minima, with closed shells kept unpolarised. Lower electronic states were searched for at both minima's structures, and not at the other points. The points take a looser SCF tolerance than the default, which moved a test's energy by under 0.2 meV. Where the carrier leaves its orbital on the defect, the difference of the two curves is extended as a straight line. Levels have Kumagai and Oba's correction (Phys. Rev. B 89, 195205), and count from that method's own band edges. The ions beyond the cell are added, as a second vibration that a point charge displaces, to the relaxation energies, Huang–Rhys factors, light, barriers and cross-sections. Cross-sections follow Alkauskas, Yan and Van de Walle (Phys. Rev. B 90, 075202), on each method's anharmonic curves. All take HSE06's electron–phonon coupling with the bands within 26 meV of the edge, uncorrected for the cell's charge, and a point charge's Sommerfeld factor at HSE06's harmonic mean mass. That analysis is by our own code. There is no spin–orbit coupling, dispersion term, vibrational entropy or narrowing of the gap by vibrations.", "lab_check": {"result": "This kind missed most of the marks that were set before it was compared with measurements. Only its levels passed. The figures are HSE06's, mostly for Si, Ge and GaN, and no gate oxide or silicon nitride was checked.", "levels": "Passed in HSE06 and DD-r²SCAN, and missed in the other two. 55 of 57 were found, and missed by 0.13 eV on average (10% of the gap), and by up to 0.67. DD-r²SCAN's missed by 0.13, HISS's by 0.18 and r²SCAN's by 0.28. Differences within a host missed by 0.14 eV, which is 90% of their mean size, though those over 0.2 eV had the right sign in 93% of pairs. The only three in oxides (Ga₂O₃ and ZnO) were all about 0.4 eV too shallow (34 to 71% of their depth). HSE06's gaps of GaN and AlN are 8% too narrow, and the other hybrids' 5 to 16% too wide. Oxides' gaps may be further off.", "relaxation_energies": "Missed. 20 were too large by 0.17 eV on average (53% of the measured mean), as an offset and not a factor, and the other hybrids' were larger still. In GaN about 0.07 eV of that comes from how the measured ones are defined. Changes within a host were good to 28%, and those over 0.1 eV had the right sign in 96% of pairs. Ten phonon energies were 37% too low, largely as they leave out the ions beyond the cell.", "light": "Missed. All 16 energies were too low, by 0.45 eV on average (17%; DD-r²SCAN's missed by 12% and HISS's by 11%) and by up to 1.3 in ZnO, though changes over 0.2 eV within a host all had the right sign. Ten widths in GaN were within 11% on average, but their order was unreliable.", "cross_sections": "Missed badly. 30 of 44 got a value. The 16 that release under three times their relaxation energy were off by a median factor of 10, and by up to 10⁵. The other 14 were off by a median factor of about 6,000, and by up to 10¹⁰ or more, nearly all too low, as were all 7 at attractive centres.", "barriers": "Missed. The cross-sections' own had a value for only 11, which missed by 0.02 eV on average, or as much as their size. Of the 16 classical barriers on the curves, 8 were under 0.1 eV, and the rest were 0.12 to 2.3 eV. So a high barrier or a small cross-section here doesn't show that the real capture is slow."}, "known_error": "A random sample, of 69 levels of 25 defects, was repeated in HSE06 in a cell about twice as large, at one k-point. In gaps over 2 eV the levels moved by 0.3% of the gap on average, the relaxation energies by 1.5% of their mean and the barriers by 5% of theirs. In narrower gaps those were 1.3%, 7% and 27%, the last mostly in a few cases. Cross-sections typically moved under twofold, but at worst by over 10⁵ (in Ge). By the later, fuller set of those repeats, about one in nine distances between the minima, and one in seven Huang–Rhys factors, moved by 10% or more. Searching 26 crossings in all coordinates changed their barriers by about 20% of their mean, and lowered 5 by over 0.1 eV. In a small cell, VASP's HSE06 repeated 172 sums of the two relaxation energies to 0.3% of their mean in the wider gaps, and to 0.5% in the narrower. In one more it ended in another electronic state, and was 55% higher. A barrier that rests on an extended curve is rough. Searching 47 defects again, with three times the random moves, found a state that was over 0.1 eV lower at 5 of their 154 stable charges (3%), all in oxides.", "definitions": "Q is the mass-weighted distance along the straight line from the higher charge's minimum (x = 0) to the lower's (x = 1). A charge's relaxation energy is its energy at the other's structure above its own minimum. Its phonon energy is from the cell's curvature along Q about that minimum, and its Huang–Rhys factor counts the phonons in its relaxation. A barrier on the curves is the least classical energy at which the two states meet, with the carrier at its band's edge. Tunnelling or a crossing off the line can make a real activation energy far lower, and a repulsive centre's field adds to it. Marcus's is (released − λ)²/4λ, for the mean relaxation energy λ, where the two are within twofold. A capture is inverted if it releases more than the final charge's relaxation energy. Light's energies are vertical ones, between the level and that band's edge. They're given where they lie in the gap and both charges keep the carrier on the defect, and don't show that it glows. A width is at half height, for a Gaussian. It takes one vibration along the line for all those in the cell, and so is narrower than they would give wherever soft and stiff ones both take part. A cross-section is for direct capture by many phonons alone, into one final structure, and is the coefficient over √(3kT/m), with the density-of-states mass. It leaves out capture through excited or hydrogen-like states, other vibrations, Auger capture and light, so a real one can be far larger. The carrier is taken to be in its band, though many oxides trap holes by themselves. A host's atom between the sites, with an empty site beside it, has sometimes just swung aside by about 1 Å, with its bonds whole. A small v is a vacancy.", "notes_with_values_in_HSE06_unless_they_name_another_method": ["Some of these results are doubtful; see the notes after them."], "band_gap_eV": {"HSE06": 0.63, "DD-r²SCAN": 0.65, "HISS": 0.95, "r²SCAN": 0.3}, "level_above_valence_band_eV": {"HSE06": 0.42, "DD-r²SCAN": 0.46, "HISS": 0.5, "r²SCAN": 0.3}, "distance_between_the_minima_u½Å": {"HSE06": 1.17, "DD-r²SCAN": 1.14, "HISS": 1.22, "r²SCAN": 1.09}, "longest_move_of_an_atom_Å": {"HSE06": 0.03, "DD-r²SCAN": 0.03, "HISS": 0.03, "r²SCAN": 0.03}, "part_of_each_relaxation_energy_from_ions_beyond_the_cell_eV": 0.02, "states": [{"charge": 1, "net_spin_μB": 1, "structure_in_HSE06": "One Re lies on a 4-fold site of Ga, with 4 As at 2.40 to 2.41 Å.", "relaxation_energy_eV": {"HSE06": 0.07, "DD-r²SCAN": 0.07, "HISS": 0.08, "r²SCAN": 0.06}, "phonon_energy_meV": {"HSE06": 18, "DD-r²SCAN": 18, "HISS": 19, "r²SCAN": 18}, "Huang_Rhys_factor": {"HSE06": 3.6, "DD-r²SCAN": 3.4, "HISS": 4.0, "r²SCAN": 3.1}}, {"charge": 0, "net_spin_μB": 0, "structure_in_HSE06": "One Re lies on a 4-fold site of Ga, with 4 As at 2.41 Å.", "relaxation_energy_eV": {"HSE06": 0.07, "DD-r²SCAN": 0.07, "HISS": 0.08, "r²SCAN": 0.06}, "phonon_energy_meV": {"HSE06": 19, "DD-r²SCAN": 19, "HISS": 20, "r²SCAN": 18}, "Huang_Rhys_factor": {"HSE06": 3.5, "DD-r²SCAN": 3.4, "HISS": 3.9, "r²SCAN": 3.1}}], "electron_capture": {"reaction": "Re_Ga(+1) + e⁻ → Re_Ga(0)", "centre": "attractive", "energy_released_eV": {"HSE06": 0.21, "DD-r²SCAN": 0.19, "HISS": 0.45, "r²SCAN": -0.01}, "barrier_on_the_curves_eV": {"HSE06": 0.06, "DD-r²SCAN": 0.05, "HISS": 0.38, "r²SCAN": 0.02}, "Marcus's_barrier_eV": {"HSE06": 0.07, "DD-r²SCAN": 0.05, "HISS": 0.41, "r²SCAN": 0.02}, "emitted_light_eV": {"HSE06": 0.14, "DD-r²SCAN": 0.12, "HISS": 0.37}, "its_width_at_0_K_eV": {"HSE06": 0.09, "DD-r²SCAN": 0.09, "HISS": 0.1}, "absorbed_light_that_frees_the_carrier_eV": {"HSE06": 0.29, "DD-r²SCAN": 0.26, "HISS": 0.53, "r²SCAN": 0.06}, "doubts_on_the_cross_section": "The coupling along the line is very weak, as it is where symmetry forbids it, so other vibrations, or a band just past the edge, may carry the capture. An attractive centre often captures much faster through its hydrogen-like states.", "direct_multiphonon_cross_section_at_300_K_cm²": {"HSE06": 7.9e-21, "DD-r²SCAN": 1.2e-20, "HISS": 3.1e-24, "r²SCAN": 2.9e-21}, "its_range_among_the_hybrids_in_decades": 3.6, "in_HSE06": {"coupling_eV_per_u½Å": 0.0, "coupling_taken_at": "Re_Ga(0)", "Sommerfeld_factor_at_300_K": 2.6, "coefficient_at_300_K_cm³_per_s": 4.7e-13, "cross_section_cm²": {"150 K": 5.3e-21, "450 K": 9.2e-21}, "its_activation_energy_near_300_K_eV": 0.01}}, "hole_capture": {"reaction": "Re_Ga(0) + h⁺ → Re_Ga(+1)", "centre": "neutral", "energy_released_eV": {"HSE06": 0.42, "DD-r²SCAN": 0.46, "HISS": 0.5, "r²SCAN": 0.3}, "barrier_on_the_curves_eV": {"HSE06": 0.45, "DD-r²SCAN": 0.63, "HISS": 0.57, "r²SCAN": 0.26}, "Marcus's_barrier_eV": {"HSE06": 0.4, "DD-r²SCAN": 0.56, "HISS": 0.51, "r²SCAN": 0.23}, "emitted_light_eV": {"HSE06": 0.34, "DD-r²SCAN": 0.39, "HISS": 0.41, "r²SCAN": 0.24}, "its_width_at_0_K_eV": {"HSE06": 0.09, "DD-r²SCAN": 0.09, "HISS": 0.1, "r²SCAN": 0.09}, "absorbed_light_that_frees_the_carrier_eV": {"HSE06": 0.49, "DD-r²SCAN": 0.53, "HISS": 0.58}, "doubts_on_the_cross_section": "In HSE06 the capture releases over three times its relaxation energy, where one vibration gives far too little, and other routes usually take over. The coupling along the line is very weak, as it is where symmetry forbids it, so other vibrations, or a band just past the edge, may carry the capture.", "direct_multiphonon_cross_section_at_300_K_cm²": {"HSE06": 3.7e-22, "DD-r²SCAN": 1.4e-23, "HISS": 2.5e-23, "r²SCAN": 2.4e-20}, "its_range_among_the_hybrids_in_decades": 1.4, "in_HSE06": {"coupling_eV_per_u½Å": 0.0004, "coupling_taken_at": "Re_Ga(+1)", "Sommerfeld_factor_at_300_K": 1.0, "coefficient_at_300_K_cm³_per_s": 6.5e-15, "cross_section_cm²": {"150 K": 1.6e-23, "450 K": 3.3e-21}, "its_activation_energy_near_300_K_eV": 0.14}}, "agreement_between_methods": {"the_level_lies": {"in the gap's upper half": "HSE06, DD-r²SCAN and HISS", "outside the gap": "r²SCAN"}, "the_lower_barrier_on_the_curves_is": {"the electron's": "HSE06, DD-r²SCAN, HISS and r²SCAN"}, "the_electron's_capture_is": {"inverted": "HSE06, DD-r²SCAN and HISS", "not inverted": "r²SCAN"}, "the_hole's_capture_is": {"inverted": "HSE06, DD-r²SCAN, HISS and r²SCAN"}, "range_of_λ_among_the_hybrids_as_percent_of_its_mean": 18}, "atoms_in_HSE06": {"orbital_that_takes_the_carrier": "By Löwdin's projections at x = 0.5 and one k-point, which can make like atoms differ, it has 58% on Re1 (mostly d), and 4% on the half of the atoms that is furthest from the defect.", "bonds_and_near_distances_that_change_most_Å_from_+1_to_0": ["As1–In8 2.678 → 2.641", "In7–As1 2.677 → 2.641", "As2–In4 2.674 → 2.640", "In2–As3 2.675 → 2.641", "In1–As4 2.674 → 2.641", "As2–In3 2.674 → 2.641"], "columns": "atom | place at x = 0, in Å from the defect's middle | move to x = 1, in Å | moments at x = 0 and 1, in μB | Bader charges likewise", "nearest_atoms": ["Re1 | 0.00 0.00 0.00 | 0.00 0.00 0.00 | 0.67 0.00 | 0.47 0.41", "As1 | 0.00 2.01 1.32 | 0.00 0.00 0.01 | 0.02 0.00 | -0.69 -0.69", "As2 | 0.00 -2.01 1.32 | 0.00 0.00 0.01 | 0.01 0.00 | -0.68 -0.69", "As3 | -2.02 0.01 -1.31 | 0.00 0.00 -0.01 | 0.01 0.00 | -0.68 -0.69", "As4 | 2.02 0.01 -1.31 | -0.01 0.00 -0.01 | 0.01 0.00 | -0.68 -0.69", "In1 | 2.06 -2.09 -2.97 | 0.01 0.02 0.02 | 0.02 0.00 | 0.83 0.82", "In2 | -2.06 -2.09 -2.97 | -0.01 0.02 0.01 | 0.02 0.00 | 0.83 0.82", "In3 | 2.10 -2.05 2.98 | -0.02 -0.01 -0.02 | 0.02 0.00 | 0.82 0.81", "In4 | -2.10 -2.05 2.98 | 0.02 -0.01 -0.02 | 0.02 0.00 | 0.82 0.81", "In5 | 2.06 2.11 -2.97 | 0.01 -0.02 0.02 | 0.02 0.00 | 0.83 0.81", "In6 | -2.06 2.11 -2.97 | -0.01 -0.02 0.02 | 0.02 0.00 | 0.83 0.81", "In7 | 2.10 2.07 2.98 | -0.02 0.01 -0.02 | 0.02 0.00 | 0.83 0.82", "In8 | -2.10 2.07 2.98 | 0.02 0.01 -0.02 | 0.02 0.00 | 0.83 0.82"]}, "curves_in_HSE06": {"columns": "x | Q in u½Å | the cell's energy in eV above its own minimum, of Re_Ga(+1) | of Re_Ga(0). Brackets mark a point that the curve leaves out, as one charge's electrons are changing their state there or before it, and a dash one that wasn't obtained.", "points": ["-7.56 | -8.84 | 2.580 | 3.445", "-5.41 | -6.32 | 1.383 | 2.028", "-3.45 | -4.03 | 0.585 | 1.020", "-1.62 | -1.89 | 0.134 | 0.368", "0.00 | 0.00 | 0.000 | 0.056", "0.25 | 0.29 | 0.003 | 0.032", "0.50 | 0.58 | 0.013 | 0.014", "0.75 | 0.88 | 0.030 | 0.004", "1.00 | 1.17 | 0.054 | 0.000", "2.57 | 3.00 | 0.372 | 0.147", "4.15 | 4.85 | 1.007 | 0.615", "5.69 | 6.65 | 1.961 | 1.416", "7.25 | 8.47 | 3.307 | 2.618"]}, "host_crystal": {"primitive_cell_Å": ["4.1530 0.0000 0.0000", "0.0000 4.1530 0.0000", "0.0000 0.0000 5.9224"], "supercell_matrix": [[3, -3, 0], [3, 3, 0], [0, 0, 3]], "nearest_image_Å": 17.6, "means_over_directions_in_HSE06": {"optical_permittivity": 11.64, "static_permittivity": 14.2, "mean_longitudinal_optical_phonon_meV": 32}, "masses_of_one_band_and_valley_in_HSE06": {"electron": {"density_of_states": 0.037, "harmonic_mean": 0.037}, "hole": {"density_of_states": 0.45, "harmonic_mean": 0.088}}}, "notes_on_the_results": {"notes_with_values_in_HSE06_unless_they_name_another_method": ["In r²SCAN the level lies outside the gap, so one of the two charges would give up its carrier to a band.", "In this host bonds that should be equal can come out slightly unequal. "]}, "run_times": ["HSE06 relaxation and search for lower electronic states in our DFT code, 3 runs (216 atoms): 42 to 58 s each on one H100.", "HSE06 in our DFT code: both charges' relaxations, the points of both curves, and the searches for lower electronic states (216 atoms): 417 s on one H100.", "HSE06 relaxation of the perfect supercell, and band edges in the primitive cell, in our DFT code (216 atoms): 15 s on one H200.", "HSE06 electron–phonon couplings with the band edges in our DFT code (216 atoms): 273 s on one H100.", "DD-r²SCAN in our DFT code: both charges' relaxations, the points of both curves, and the searches for lower electronic states (216 atoms): 484 s on one H100.", "DD-r²SCAN relaxation of the perfect supercell, and band edges in the primitive cell, in our DFT code (216 atoms): 36 s on one H100.", "HISS in our DFT code: both charges' relaxations, the points of both curves, and the searches for lower electronic states (216 atoms): 498 s on one H100.", "HISS relaxation of the perfect supercell, and band edges in the primitive cell, in our DFT code (216 atoms): 28 s on one H200.", "r²SCAN in our DFT code: both charges' relaxations, the points of both curves, and the searches for lower electronic states (216 atoms): 3,041 s on 32 vCPUs (AMD EPYC 9755).", "r²SCAN relaxation of the perfect supercell, and band edges in the primitive cell, in our DFT code (216 atoms): 100 s on 32 vCPUs (Intel Xeon)."]}